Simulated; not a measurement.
{"formula": "Sc2TaAl9", "space_group": "P4/mmm", "property": "relaxed structure and formation energy", "method": {"name": "r²SCAN", "program": "dft", "known_error": "On alloys and other crystals with few anions or none in our tests, it missed measured formation enthalpies by 0.05 eV per atom and volumes by 1.5% on average. Its competing phases and elements may have used any of our builds. Put on one zero, their energies agreed within 0.13 meV per atom in nine of ten, but about one magnetic run in fifty ended in another state."}, "notes": ["A learned potential took the relaxation's first steps, and DFT finished it. No distortion of lower symmetry was looked for, except any that an order of spins or orbitals brings, so the crystal may be unstable against one.", "The values with spin–orbit coupling rest on a further run, with no atom moved. All the others leave it out.", "The hull is built from a list of measured and predicted phases of these elements, in the same method. Most of those were relaxed by a learned potential and then loosely by DFT, which in a few left the potential's cell as it was.", "In our tests the cohesive energies of 22 transition metals missed by 0.4 eV per atom on average, and a compound carries its elements' errors in proportion.", "The states at the Fermi level are averaged over about 0.1 eV.", "A label such as Al1 counts that element's sites, in the structure's order.", "The formation energy is relative to hcp Sc (ferromagnetic in r²SCAN, unlike the real metal; the moments lower that metal by about 40 meV per Sc atom), bcc Ta and fcc Al.", "Our list of phases has no other structure of this formula, so none was compared."], "values": {"formation_energy_eV_per_atom": -0.386, "energy_above_hull_meV_per_atom": 57, "cohesive_energy_eV_per_atom": 4.41, "band_gap_eV": 0.0, "states_at_fermi_level_per_eV_per_atom": 0.38, "unenhanced_sommerfeld_coefficient_mJ_per_K2_per_mol_of_atoms": 0.9, "density_g_per_cm3": 4.29, "volume_Å3_per_atom": 16.56, "magnetic_order": "none", "formation_energy_with_spin_orbit_eV_per_atom": -0.385, "band_gap_with_spin_orbit_eV": 0.0, "states_at_fermi_level_with_spin_orbit_per_eV_per_atom": 0.38, "dimensions_of_bonding": 3, "is_polar": false, "nearest_neighbours_Å": {"Al–Al": 2.82, "Ta–Al": 2.82, "Sc–Al": 2.86}, "neighbours": {"Sc": "12 Al (4 at 2.86, 4 at 2.88 and 4 at 2.89 Å) [cuboctahedron]", "Ta": "12 Al (8 at 2.82 and 4 at 2.86 Å) [cuboctahedron]", "Al1": "8 Al at 2.82 Å and 4 Ta at 2.86 Å [cuboctahedron]", "Al2": "8 Al (4 at 2.86 and 4 at 2.89 Å) and 4 Sc at 2.89 Å [cuboctahedron]", "Al3": "4 Sc at 2.86 Å and 8 Al (4 at 2.88 and 4 at 2.89 Å) [cuboctahedron]", "Al4": "2 Ta at 2.82 Å, 8 Al (2 at 2.82, 4 at 2.86 and 2 at 2.88 Å) and 2 Sc at 2.88 Å [cuboctahedron]"}, "lowest_mixture_of_other_formulas": [{"formula": "ScAl3", "space_group": "Pm-3m", "share_of_atoms": 0.667, "formation_energy_eV_per_atom": -0.481, "structure_is_from": "the Materials Project"}, {"formula": "TaAl3", "space_group": "I4/mmm", "share_of_atoms": 0.333, "formation_energy_eV_per_atom": -0.369, "structure_is_from": "the Materials Project"}], "energy_above_that_mixture_meV_per_atom": 57}, "structure": {"cell": {"a": 4.049, "c": 12.123}, "sites": [["Sc", "2g", 0, 0, 0.3302], ["Ta", "1a", 0, 0, 0], ["Al", "1c", 0.5, 0.5, 0], ["Al", "2e", 0, 0.5, 0.5], ["Al", "2h", 0.5, 0.5, 0.3301], ["Al", "4i", 0, 0.5, 0.1615]], "relaxed_in": "r²SCAN", "before_relaxation": {"source": "a calculated one from the Alexandria database", "space_group": "P4/mmm", "cell": {"a": 4.068, "c": 12.206}, "sites": [["Sc", "2g", 0, 0, 0.3312], ["Ta", "1a", 0, 0, 0], ["Al", "1c", 0.5, 0.5, 0], ["Al", "2e", 0, 0.5, 0.5], ["Al", "2h", 0.5, 0.5, 0.3301], ["Al", "4i", 0, 0.5, 0.162]]}}, "notes_on_the_results": {"notes": ["No lower state came from starting with parallel or opposed spins."]}, "run_times": {"relaxation_and_ground_state": ["The learned potential PET-MAD, first guess at the structure, which DFT may not use (12 atoms): 9 s on 4 vCPUs (Intel Xeon).", "r²SCAN single point, 5 runs (12 atoms): from 8 s (144 k-points, light settings) to 13 s (432 k-points) on 4 vCPUs (AMD EPYC), summing to 54 s.", "r²SCAN single point, 3 runs (24 atoms, 72 k-points, spin-polarised, light settings): 9 to 12 s each on 16 vCPUs (AMD EPYC), summing to 31 s.", "r²SCAN relaxation, 2 runs (12 atoms): 8 s (243 k-points, 5 steps) and 10 s (432 k-points, 4 steps) on 16 vCPUs (AMD EPYC).", "r²SCAN single point with band energies (12 atoms, 256 k-points, bands at 115 k-points): 7 s on 16 vCPUs (AMD EPYC).", "r²SCAN single point with density of states (12 atoms, 147 k-points, 1,176-point k-mesh for the density of states): 9 s on 16 vCPUs (AMD EPYC).", "r²SCAN+SOC single point with density of states (12 atoms, 147 k-points, 1,176-point k-mesh for the density of states): 15 s on 16 vCPUs (AMD EPYC).", "Together these used 26 vCPU-minutes."]}}